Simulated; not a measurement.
{"formula": "Pd4Cu3Si", "space_group": "I4/mmm", "property": "optical response and colour of a metal", "method": {"name": "r²SCAN", "program": "dft", "known_error": "In our tests on 21 metals, its reflectance near 633 nm missed the measured one by 4 percentage points in the median, but by 19 to 28 in copper, TiN and AuAl₂, and in an earlier test by 38 in VN."}, "notes": ["The spectrum is that of independent particles, without local fields or spin–orbit coupling. The free electrons' damping isn't calculated, but taken as 0.1 eV. The transitions between bands are smeared by 0.1 eV, and their lifetimes, which would smooth peaks and dips, are left out.", "A reflectance is a flat surface's at normal incidence, and the colour is that of its mirror reflection in daylight. They and ε are means over polarisations. The film is free-standing and has that mean ε, and the sunlight is AM1.5G. The sphere is far smaller than the wavelength, and a value for a range is a mean over photon energy.", "r²SCAN puts the filled d bands of Cu too high, so any transitions from them begin too low, in a true metal by some tenths of an eV.", "The lowest plasmon is taken as the first energy at which ε₁ rises through zero with an ε₂ under 2, or under 5 if that zero is sharp."], "structure": {"cell": {"a": 4.254, "c": 11.627}, "sites": [["Pd", "8g", 0, 0.5, 0.1209], ["Cu", "2a", 0, 0, 0], ["Cu", "4e", 0, 0, 0.2484], ["Si", "2b", 0, 0, 0.5]], "relaxed_in": "r²SCAN", "starting_structure": "a calculated one from the Alexandria database"}, "values": {"unscreened_plasma_energy_of_free_electrons_eV": 5.57, "least_unscreened_plasma_energy_over_polarisations_eV": 5.06, "polarisation_of_plasmon_and_onset": "across c", "lowest_plasmon_eV": null, "interband_onset_eV": null, "reflectance_percent": {"450 nm": 51, "550 nm": 59, "633 nm": 63, "650 nm": 64}, "permittivity_at_633_nm": {"ε1": -8.9, "ε2": 18}, "interband_ε2": {"0.5 eV": 65, "0.75 eV": 42, "1 eV": 29, "1.25 eV": 22, "1.5 eV": 23, "2 eV": 16, "3 eV": 9.4, "5 eV": 5.2}, "plasmonic_quality_−ε1/ε2_at_633_nm": 0.5, "colour_CIELAB": {"L*": 81, "a*": 1, "b*": 8, "C*": 8}, "sunlight_absorbed_by_an_opaque_piece_percent": 36, "daylight_through_a_10_nm_film_percent": 29, "width_of_hyperbolic_range_eV": 0.0, "absorption_of_a_small_sphere_in_water_um2_per_um3": {"400 to 700 nm": 21, "700 to 1350 nm": 5.1}, "mean_interband_ε2_from_800_to_2500_nm": 34}, "ground_state": {"method": "r²SCAN", "program": "dft", "energy_above_hull_meV_per_atom": 31, "magnetic_order": "none"}, "notes_on_the_results": {"notes": ["The free electrons' plasma energy is 5.57 eV (5.8 across c and 5.1 along c). The plasmon is given for light polarised across c, where the crystal conducts best. That polarisation's ε₁ first rises through zero at 4.72 eV, but with an ε₂ of 5.1 that is too damped to count as a plasmon. That polarisation has no plasmon up to 24 eV.", "For light polarised across c, the ε₂ of the transitions between bands is already over 1 at 0.3 eV, the lowest energy that is looked at, so no onset is given.", "At 633 nm, depending on the polarisation, it reflects 65% across c and 61% along c, a contrast of 3 points by the unrounded values.", "Between 0.5 and 5 eV, a small sphere of it in water absorbs with its most prominent peak at 4.48 eV, where its cross-section for each volume is 67 μm² per μm³ and ε is −0.65 + 5.6i for the polarisation that absorbs most. The sphere's plasmon needs ε₁ near −3.5 and a small ε₂.", "From 6.07 eV to 6.29 eV, ε₁ is negative for one polarisation and positive for another, and that is the widest of several such stretches. But to count as hyperbolic it has to be larger in size than ε₂ in both, and no such range is 0.05 eV wide. Within that stretch it comes nearest at 6.20 eV, where ε is −0.12 + 5.2i across c and 1.1 + 4.7i along c."]}, "run_times": {"this_property": ["r²SCAN single point with independent-particle optics (8 atoms, 576 k-points, 123 bands, k·p interpolation between the k-points): 76 s on 4 vCPUs (AMD EPYC)."]}}